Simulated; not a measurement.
{"formula": "La5MnPb3", "space_group": "Pbcm", "property": "relaxed structure and formation energy", "method": {"name": "r²SCAN", "program": "our DFT code", "known_error": "On magnetic metals in our tests, it missed measured formation enthalpies by 0.08 eV per atom and volumes by 2% on average. Its competing phases and elements may have used any of our builds. Put on one zero, their energies agreed within 0.13 meV per atom in nine of ten, but about one magnetic run in fifty ended in another state."}, "notes": ["A learned potential took the relaxation's first steps, and DFT finished it. No distortion of lower symmetry was looked for, except any that an order of spins or orbitals brings, so the crystal may be unstable against one.", "The values with spin–orbit coupling rest on a further run, with no atom moved and the spins started along c. All the others leave it out. In our tests on six compounds, our DFT code and VASP differed by 0.01 eV per atom on average in the coupling's effect on the formation energy.", "The hull is built from a list of measured and predicted phases of these elements, in the same method. Most of those were relaxed by a learned potential and then loosely by DFT, which in a few left the potential's cell as it was.", "In our tests the cohesive energies of 22 transition metals missed by 0.4 eV per atom on average, and a compound carries its elements' errors in proportion.", "Without spin–orbit coupling, which lowers free atoms of Tl, Pb, Bi and Po, the cohesive energy is too high.", "The states at the Fermi level are averaged over about 0.1 eV.", "A label such as La1 counts that element's sites, in the structure's order.", "The formation energy is relative to double hcp La, antiferromagnetic δ-Mn (lower in r²SCAN than its usual form) and fcc Pb.", "r²SCAN can give a metal moments that are too large, or that the real one lacks, and can choose the wrong order."], "values": {"formation_energy_eV_per_atom": -0.579, "energy_above_hull_meV_per_atom": 89, "cohesive_energy_eV_per_atom": 4.06, "band_gap_eV": 0.0, "states_at_fermi_level_per_eV_per_atom": 0.56, "unenhanced_sommerfeld_coefficient_mJ_per_K2_per_mol_of_atoms": 1.32, "density_g_per_cm3": 7.82, "volume_Å3_per_atom": 32.35, "magnetic_order": "ferromagnetic", "kind_of_order_is_decided_in_this_method": true, "net_moment_μB_per_formula_unit": 2.05, "formation_energy_with_spin_orbit_eV_per_atom": -0.596, "band_gap_with_spin_orbit_eV": 0.0, "states_at_fermi_level_with_spin_orbit_per_eV_per_atom": 0.6, "dimensions_of_bonding": 3, "is_polar": false, "nearest_neighbours_Å": {"La–Mn": 3.11, "La–Pb": 3.28, "La–La": 3.48}, "neighbours": {"La1": "6 Pb (2 at 3.47, 2 at 3.49 and 2 at 3.54 Å) and 8 La (2 at 3.48 and 6 at 3.93 to 4.23 Å)", "La2": "8 La at 3.48 to 4.08 Å and 6 Pb (2 at 3.49 and 4 at 3.68 Å)", "La3": "5 Pb at 3.30 to 3.80 Å, 2 Mn at 3.41 Å and 9 La at 4.14 to 4.27 Å", "La4 and La5": "2 Mn at 3.11 to 3.24 Å, 5 Pb at 3.28 to 3.63 Å and 4 La at 3.74 to 4.08 Å", "Mn": "6 La (2 at 3.11, 2 at 3.24 and 2 at 3.41 Å), 2 Pb at 3.40 Å and 2 Mn at 3.48 Å", "Pb1 and Pb2": "9 La at 3.30 to 3.80 Å", "Pb3": "9 La at 3.28 to 3.68 Å and 2 Mn at 3.40 Å"}, "lowest_mixture_of_other_formulas": [{"formula": "La4Pb3", "space_group": "I-43d", "share_of_atoms": 0.467, "formation_energy_eV_per_atom": -0.848, "structure_is_from": "the Materials Project"}, {"formula": "La2Pb", "space_group": "I4/mmm", "share_of_atoms": 0.4, "formation_energy_eV_per_atom": -0.672, "structure_is_by_analogy": true}, {"formula": "LaMn5", "space_group": "Amm2", "share_of_atoms": 0.133, "formation_energy_eV_per_atom": -0.022, "structure_is_by_analogy": true}], "energy_above_that_mixture_meV_per_atom": 89}, "structure": {"cell": {"a": 17.044, "b": 9.822, "c": 6.957}, "sites": [["La", "4c", 0.0836, 0.25, 0], ["La", "4c", 0.4117, 0.25, 0], ["La", "4d", 0.1265, 0.6354, 0.25], ["La", "4d", 0.2414, 0.018, 0.25], ["La", "4d", 0.4045, 0.5872, 0.25], ["Mn", "4c", 0.7146, 0.25, 0], ["Pb", "4d", 0.0509, 0.947, 0.25], ["Pb", "4d", 0.2495, 0.3758, 0.25], ["Pb", "4d", 0.4256, 0.9212, 0.25]], "relaxed_in": "r²SCAN", "before_relaxation": {"source": "a calculated one from the Materials Project", "space_group": "P6_3/mcm", "cell": {"a": 9.787, "c": 7.072}, "sites": [["La", "4d", "1/3", "2/3", 0], ["La", "6g", 0.2508, 0, 0.25], ["Mn", "2b", 0, 0, 0], ["Pb", "6g", 0.6058, 0, 0.25]]}}, "notes_on_the_results": {"notes": ["The crystal's relaxation began in space group P6_3/mcm with 18 atoms in the primitive cell, and didn't keep that symmetry.", "Another structure of this formula, one from the Materials Project in space group P6_3/mcm, lies 11 meV per atom above the crystal."]}, "run_times": {"relaxation_and_ground_state": ["Our DFT code, r²SCAN single point (18 atoms, 36 k-points, spin-polarised): 2.1 min on 4 vCPUs (AMD EPYC).", "Our DFT code, r²SCAN relaxation, 4 runs (spin-polarised): from 79 s (18 atoms, 96 k-points, 9 steps) to 6.2 min (72 atoms, 18 k-points, 9 steps) on 16 vCPUs (AMD EPYC), summing to 14 min.", "Our DFT code, r²SCAN single point, 16 runs (spin-polarised): from 20 s (18 atoms, 96 k-points, light settings) to 3.9 min (72 atoms, 24 k-points, light settings) on 16 vCPUs (AMD EPYC), summing to 27 min.", "Our DFT code, r²SCAN single point with band energies (36 atoms, 105 k-points, bands at 72 k-points, spin-polarised): 5.0 min on 16 vCPUs (AMD EPYC).", "Our DFT code, r²SCAN single point with density of states (36 atoms, 30 k-points, 240-point k-mesh for the density of states, spin-polarised): 3.5 min on 16 vCPUs (AMD EPYC).", "Our DFT code, r²SCAN+SOC single point with density of states (36 atoms, 30 k-points, 240-point k-mesh for the density of states): 16 min on 16 vCPUs (AMD EPYC).", "Together these used 18 vCPU-hours."]}}